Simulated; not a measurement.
{"series": "cyclo[CH(O)CH2CH2CHCHCH]* + O* → cyclo[CH(O)CH2CHCHCHCH]* + OH*, on the clean faces of conductors", "what_changes": "the face", "about": "These values are gathered from the members' own records, and the series may have further members that aren't given here. A pair of members is compared in the methods that have both. The methods disagree on it if two put it in opposite orders, each by more than any stated margin, and it's otherwise too close to tell if one is within that margin. Signs are counted likewise. A percentage is null where the mean size is within the margin. Agreement between methods doesn't show that they're right.", "quantities": [{"quantity": "the reaction's energy, in eV", "methods_and_checks": ["Plane-wave PAW DFT. rev-vdW-DF2 made the structures and vibrations, from starts that learned potentials proposed, and r²SCAN+rVV10, optB88-vdW and RPBE are single points on those structures. optB88-vdW is close kin to rev-vdW-DF2, so their agreement shows little, and RPBE has no dispersion, so it binds large fragments too weakly. A star marks what is adsorbed. Each fragment is alone in its cell on a clean face, where a film that grows is crowded and rough. Energies are electronic, with no zero-point energy unless they say so. Against 9 binding energies of H, O and small molecules on Ru, Rh and Ir, derived from measurements, the mean absolute error was 0.33 eV (29% of the mean size) in rev-vdW-DF2, 0.49 (43%) in r²SCAN+rVV10, 0.33 (29%) in optB88-vdW and 0.29 (25%) in RPBE. In rev-vdW-DF2, all of them were too strong. RPBE's error is mostly that of NH₃ and two alkanes, which it binds too weakly or not at all. In rev-vdW-DF2, 7 differences between them of over 0.2 eV (0.61 on average) were 25% off, and 100% had the right sign. So rev-vdW-DF2 missed our pass mark (0.2 eV and 25%, with differences under 50% off and 85% right in sign). Trends between faces are barely tested. No measured case had a halogen, a precursor or a large ligand, or was on Mo or a compound."], "members": [{"member": "Mo(110)", "rev-vdW-DF2": 0.55, "r²SCAN+rVV10": 0.49, "optB88-vdW": 0.56, "RPBE": 0.71}, {"member": "Rh(111)", "rev-vdW-DF2": 0.12, "r²SCAN+rVV10": 0.03, "optB88-vdW": 0.17, "RPBE": 0.3}, {"member": "Ru(10-15)", "rev-vdW-DF2": -0.09, "r²SCAN+rVV10": -0.16, "optB88-vdW": -0.03, "RPBE": 0.02}], "agreement": {"margin": 0.05, "all methods but RPBE": {"on_each_member's_sign": {"agree": 1, "disagree": 0, "too_close_to_tell": 2}, "on_each_pair's_order": {"agree": 3, "disagree": 0}}, "all methods": {"on_each_member's_sign": {"agree": 1, "disagree": 0, "too_close_to_tell": 2}, "on_each_pair's_order": {"agree": 3, "disagree": 0}}, "r²SCAN+rVV10 against rev-vdW-DF2": {"on_each_member's_sign": {"agree": 2, "disagree": 0, "too_close_to_tell": 1}, "on_each_pair's_order": {"agree": 3, "disagree": 0}, "mean_difference": -0.0733, "mean_absolute_difference_as_percent_of_the_mean_size": 28.9, "mean_absolute_difference_in_changes_between_members_as_percent_of_their_mean_size": 4.7}, "optB88-vdW against rev-vdW-DF2": {"on_each_member's_sign": {"agree": 2, "disagree": 0, "too_close_to_tell": 1}, "on_each_pair's_order": {"agree": 3, "disagree": 0}, "mean_difference": 0.04, "mean_absolute_difference_as_percent_of_the_mean_size": 15.8, "mean_absolute_difference_in_changes_between_members_as_percent_of_their_mean_size": 7.8}, "RPBE against rev-vdW-DF2": {"on_each_member's_sign": {"agree": 2, "disagree": 0, "too_close_to_tell": 1}, "on_each_pair's_order": {"agree": 3, "disagree": 0}, "mean_difference": 0.15, "mean_absolute_difference_as_percent_of_the_mean_size": 59.2, "mean_absolute_difference_in_changes_between_members_as_percent_of_their_mean_size": 10.9}}}, {"quantity": "the barrier, as the rise from the reactants to the highest of them, the top and the products, in eV", "methods_and_checks": ["Plane-wave PAW DFT. rev-vdW-DF2 made the structures and vibrations, from starts that learned potentials proposed, and r²SCAN+rVV10, optB88-vdW and RPBE are single points on those structures. optB88-vdW is close kin to rev-vdW-DF2, so their agreement shows little, and RPBE has no dispersion, so it binds large fragments too weakly. A star marks what is adsorbed. Each fragment is alone in its cell on a clean face, where a film that grows is crowded and rough. Energies are electronic, with no zero-point energy unless they say so. Against 15 barriers of small molecules on Ru, Rh, Ir and NiAl, derived from measurements (three are those of functionals that match molecular beams, one of them RPBE), the mean absolute error was 0.41 eV (46% of the mean size) in rev-vdW-DF2, 0.50 (55%) in r²SCAN+rVV10, 0.35 (39%) in optB88-vdW and 0.16 (18%) in RPBE. On average rev-vdW-DF2 put the 7 from the gas 0.56 eV (77%) too low, the 5 splittings on the surface 0.29 eV (31%) too low and the 3 recombinations 0.28 eV (22%) too high. In rev-vdW-DF2, 29 differences between them of over 0.2 eV (0.87 on average) were 58% off, and 86% had the right sign. So rev-vdW-DF2 missed our pass mark (0.2 eV and 25%, with differences under 50% off and 85% right in sign). RPBE met it. Trends between faces are barely tested. No measured case had a halogen, a precursor or a large ligand, or was on Mo or a silicide."], "members": [{"member": "Mo(110)", "rev-vdW-DF2": 1.44, "r²SCAN+rVV10": 1.48, "optB88-vdW": 1.51, "RPBE": 1.55}, {"member": "Rh(111)", "rev-vdW-DF2": 1.31, "r²SCAN+rVV10": 1.42, "optB88-vdW": 1.32, "RPBE": 1.36}, {"member": "Ru(10-15)", "rev-vdW-DF2": 1.39, "r²SCAN+rVV10": 1.51, "optB88-vdW": 1.47, "RPBE": 1.47}], "agreement": {"margin": 0.05, "all methods but RPBE": {"on_each_member's_sign": {"agree": 3, "disagree": 0}, "on_each_pair's_order": {"agree": 2, "disagree": 0, "too_close_to_tell": 1}}, "all methods": {"on_each_member's_sign": {"agree": 3, "disagree": 0}, "on_each_pair's_order": {"agree": 2, "disagree": 0, "too_close_to_tell": 1}}, "r²SCAN+rVV10 against rev-vdW-DF2": {"on_each_member's_sign": {"agree": 3, "disagree": 0}, "on_each_pair's_order": {"agree": 2, "disagree": 0, "too_close_to_tell": 1}, "mean_difference": 0.09, "mean_absolute_difference_as_percent_of_the_mean_size": 6.5, "mean_absolute_difference_in_changes_between_members_as_percent_of_their_mean_size": 61.5}, "optB88-vdW against rev-vdW-DF2": {"on_each_member's_sign": {"agree": 3, "disagree": 0}, "on_each_pair's_order": {"agree": 2, "disagree": 0, "too_close_to_tell": 1}, "mean_difference": 0.0533, "mean_absolute_difference_as_percent_of_the_mean_size": 3.9, "mean_absolute_difference_in_changes_between_members_as_percent_of_their_mean_size": 53.8}, "RPBE against rev-vdW-DF2": {"on_each_member's_sign": {"agree": 3, "disagree": 0}, "on_each_pair's_order": {"agree": 2, "disagree": 0, "too_close_to_tell": 1}, "mean_difference": 0.08, "mean_absolute_difference_as_percent_of_the_mean_size": 5.8, "mean_absolute_difference_in_changes_between_members_as_percent_of_their_mean_size": 46.2}}}]}